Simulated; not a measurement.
{"formula": "Mg2Ir3PtSi4", "space_group": "P-4m2", "property": "optical response and colour of a metal", "method": {"name": "r²SCAN", "program": "dft", "known_error": "In our tests on 21 metals, its reflectance near 633 nm missed the measured one by 4 percentage points in the median, but by 19 to 28 in copper, TiN and AuAl₂, and in an earlier test by 38 in VN."}, "notes": ["The spectrum is that of independent particles, without local fields or spin–orbit coupling. The free electrons' damping isn't calculated, but taken as 0.1 eV. The transitions between bands are smeared by 0.1 eV, and their lifetimes, which would smooth peaks and dips, are left out.", "A reflectance is a flat surface's at normal incidence, and the colour is that of its mirror reflection in daylight. They and ε are means over polarisations. The film is free-standing and has that mean ε, and the sunlight is AM1.5G. The sphere is far smaller than the wavelength, and a value for a range is a mean over photon energy. The dip is the lowest clear local minimum from 390 to 750 nm, and its place is only rough.", "The lowest plasmon is taken as the first energy at which ε₁ rises through zero with an ε₂ under 2, or under 5 if that zero is sharp. The strongest peak of energy loss can lie far higher. Over 8 eV ε₁ often grazes zero, so the plasmon can be many eV wide, and another zero could have counted. Its energy hasn't been tested against measurement."], "structure": {"cell": {"a": 3.907, "c": 10.349}, "sites": [["Mg", "2g", 0, 0.5, 0.2537], ["Pt", "1a", 0, 0, 0], ["Ir", "1b", 0.5, 0.5, 0], ["Ir", "2g", 0, 0.5, 0.6367], ["Si", "1c", 0.5, 0.5, 0.5], ["Si", "1d", 0, 0, 0.5], ["Si", "2g", 0, 0.5, 0.8637]], "relaxed_in": "r²SCAN", "starting_structure": "a guess, made by putting other elements into a known structure and scaling its cell"}, "values": {"unscreened_plasma_energy_of_free_electrons_eV": 4.16, "least_unscreened_plasma_energy_over_polarisations_eV": 2.9, "polarisation_of_plasmon_and_onset": "across c", "lowest_plasmon_eV": 20.5, "interband_onset_eV": null, "reflectance_percent": {"450 nm": 58, "550 nm": 53, "633 nm": 56, "650 nm": 57}, "permittivity_at_633_nm": {"ε1": -3.9, "ε2": 22}, "dip_in_reflectance": {"wavelength_nm": 550, "reflectance_percent": 53}, "interband_ε2": {"0.5 eV": 43, "0.75 eV": 43, "1 eV": 42, "1.25 eV": 33, "1.5 eV": 29, "2 eV": 21, "3 eV": 9.9, "5 eV": 6.9}, "plasmonic_quality_−ε1/ε2_at_633_nm": 0.18, "colour_CIELAB": {"L*": 79, "a*": 2, "b*": -3, "C*": 3}, "sunlight_absorbed_by_an_opaque_piece_percent": 39, "daylight_through_a_10_nm_film_percent": 23, "width_of_hyperbolic_range_eV": 0.0, "absorption_of_a_small_sphere_in_water_um2_per_um3": {"400 to 700 nm": 17, "700 to 1350 nm": 5.3}, "mean_interband_ε2_from_800_to_2500_nm": 38}, "ground_state": {"method": "r²SCAN", "program": "dft", "energy_above_hull_meV_per_atom": 67, "magnetic_order": "none"}, "notes_on_the_results": {"notes": ["The free electrons' plasma energy is 4.16 eV (4.7 across c and 2.9 along c). The plasmon is given for light polarised across c, where the crystal conducts best. That polarisation's ε₁ first rises through zero at 2.13 eV, but with an ε₂ of 13 that is too damped to count as a plasmon. The lowest zero that is sharp, or has little loss, is the plasmon at 20.50 eV.", "For light polarised across c, the ε₂ of the transitions between bands is already over 1 at 0.3 eV, the lowest energy that is looked at, so no onset is given. A clear window, in which it stays under 1 just above the plasmon, is looked for only where the plasmon lies under 5 eV.", "At 633 nm, by axis, ε is −1.7 + 14i across c and −8.4 + 38i along c. Depending on the polarisation, it reflects 51% across c and 67% along c, a contrast of 17 points by the unrounded values.", "The absorption of a small sphere of it in water has no strong, clear peak between 0.5 and 5 eV, but rises to 56 μm² per μm³ by 5 eV. The sphere's plasmon needs ε₁ near −3.5 and a small ε₂.", "From 0.36 eV to 1.34 eV, ε₁ is negative for one polarisation and positive for another, and that is the widest of several such stretches. But to count as hyperbolic it has to be larger in size than ε₂ in both, and no such range is 0.05 eV wide. Within that stretch it comes nearest at 0.57 eV, where ε is −55 + 48i across c and 43 + 51i along c."]}, "run_times": {"this_property": ["r²SCAN single point with independent-particle optics (10 atoms, 384 k-points, 192-point k-mesh for the optics, 124 bands, k·p interpolation between the k-points): 69 s on 4 vCPUs (AMD EPYC)."]}}